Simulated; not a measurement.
{"subject": "A step of wet etching: the Al–N bond of Al(OH)₂(H₂O)–NHAl(OH)₂(H₂O), attacked in water by HO₂⁻, keeping its O–O bond, with 3 further water molecules", "context": "The cluster is a free molecule that stands for one site of AlN, with no lattice to hold it. A metal starts with at most four neighbours here, fewer than it has in many solids, and so may react far more easily than its film. Its levels include its uptake of water, which is taken to be fast, so they aren't like for like with a nonmetal's. It can take up only the case's own few waters, which it shares with any second metal, so it may still have too few. The etchant is met in the SC-1 clean. Clusters and etchants are crossed systematically, so this needn't be a workable etch, and one step's rate isn't a film's etch rate.", "cluster_smiles": "[OH][Al]([OH])(<-[OH2])[NH:2][Al:1]([OH])([OH])<-[OH2]", "etchant_smiles": "[O-:3]O", "numbered_atoms": "1 is the centre, 2 leaves it, and 3 or an atom like it attacks. Protons on N, O, S and halogens are free to move, so the names are of the starting forms.", "total_charge": -1, "method": {"search": "A learned potential (OrbMol-v2), with a correction for the solvent that we fitted to DFT, searched at random for the complexes, intermediates and saddles, with protons passing directly or by way of the other molecules. It kept only paths on which the named etchant breaks the named bond, though a water may bind the centre too, and which leave the cluster's other bonds whole. So an attack by another of the molecules, on another bond or on a capping group may be faster. It also left out structures with a further bridge to a metal, which can be much lower. Most of that search ran on a quicker network that we taught to copy the potential, which then refined the lowest. A second search tried more of the waters on each metal, and other ways of sharing them and their protons, at the minima and saddles of the likelier paths, and a third did so again at those that then seemed to decide the barrier. DFT converged those that seemed clearly lower, and ωB97M-V chose among them. B3LYP-D4 binds each of a metal's ligands about 10 kJ/mol more weakly than ωB97M-V. That, and its liking for H₃O⁺, were then allowed for in choosing those forms, the paths and the side wells. All structures are closed shells, so no path by way of radicals, or of the solid's own electrons and holes, was searched.", "structures_and_vibrations": "B3LYP-D4 in PySCF, in a C-PCM continuum of water with SMD's radii (but at least 2 Å for metals), then converged the lowest candidates, followed each saddle downhill to both its ends by relaxations in short steps, and gave the vibrations, by differences of its forces. Its basis is def2-SVP on H to F, and def2-TZVP on heavier atoms without the main groups' f functions, with diffuse functions on N, chalcogens and halogens. Every structure, vibration and energy here is from DFT or beyond. ", "energies": "Final energies are single points by PySCF, in the def2-TZVPD basis with density fitting, in SMD's continuum of water at 25 °C, with SMD18's radii for Br and I and at least 2 Å for each metal. Elements past Kr have def2's scalar-relativistic core potentials, and there is no other relativity, no spin–orbit coupling and no counterpoise correction. The second continuum is C-PCM, with 1.2 times the van der Waals radii (1.32 Å for H, and at least 2.4 Å for metals) and no surface tensions. The values in a vacuum are on the same structures. There most ions with two or more negative charges don't bind their last electrons, which only the basis holds in. CCSD(T) is a composite estimate of its basis limit in a vacuum, with ωB97M-V's solvation energy added: Hartree–Fock in quadruple zeta, MP2's correlation extrapolated from triple and quadruple zeta (both by PySCF), and Psi4's DLPNO-CCSD(T) less its local MP2 in triple zeta, with its normal cut-offs, but for a tight one on pairs and looser ones on triples. The bases are jun-cc-pV(n+d)Z for H, B to F and Al to Cl, cc-pwCVnZ for the d block, and aug-cc-pwCVnZ less its highest diffuse shell for the heavier p block, with core potentials from Cu on. The d block's outer cores and the heavier p block's d shells are correlated, and other cores are frozen. On 14 small reactions of ours, the local approximation was 0.014 eV (0.6% of their mean size) from canonical CCSD(T) on average, and at most 0.04 eV (3%), and bound every complex a little too weakly.", "charges_and_bond_orders": "Charges, Wiberg's bond orders (both in intrinsic atomic orbitals) and frontier levels are ωB97M-V's in SMD. Atoms are numbered by their lines in that point's own structure, and angles are in degrees.", "free_energies": "A free energy adds to each method's energy the zero-point and thermal terms of a rigid rotor and harmonic oscillator, with Grimme's free-rotor entropy for soft modes, at 1 mol/L. Each state is the lowest arrangement that was found for it, with no symmetry number or entropy of conformers, so values are for one bond. Changes of conformer and of hydrogen bonds, the moves of protons away from an intermediate's centre or within the reactants' and products' complexes, and a metal's uptake of water are all taken to be fast.", "barriers_and_rates": "The barrier is the largest rise in free energy along the path, from the separate reactants, their complex, or any intermediate that is reached before that rise's top. B3LYP-D4, with estimated thermal terms, judges which minima off the path are so reached. But where such a minimum seemed deep enough to raise the barrier, and its way in lay within about 30 kJ/mol of that top, ωB97M-V at 25 °C settles it for all methods. Every method's barrier is along the path that is lowest by ωB97M-V, which needn't be its own lowest. Rates are Eyring's, with no tunnelling or recrossing. The continuum is that of pure water at 25 °C at every temperature, which is a rough stand-in for a hot or concentrated bath, and its own entropy is counted in the energy. Bringing molecules together costs a gas's entropy here, so a barrier from the separate reactants probably grows too fast with temperature, by roughly 15 kJ/mol in 100 K, and these rates give no reliable activation energy."}, "known_errors": "These calculations missed their check against measurements, in every method. On 31 measured rates of molecules in water, ωB97M-V's barriers are 13 kJ/mol (17%) off on average, which is over a hundredfold in rate. It orders 49 of 53 clearly different pairs of molecules' rates rightly, but its differences are about as far off as the measured ones are large. Against 19 etch rates of Si, Ge and their compounds, each taken as one site's barrier, it's 27 kJ/mol (30%) off, and orders only 16 of 21 clear pairs rightly, so it doesn't predict selectivities. Its 22 activation energies are 30 kJ/mol (51%) too low on average. No molecule tested an oxidation, fluoride's attack on Si, or any bond of Si or Ge but Si–O, and nothing tested HfO₂, ZrO₂, a low-k film or any III–V compound but AlN. For metals, ωB97M-V's barriers are 15 kJ/mol (29%) too low on average for eight exchanges on dissolved Al and Ga. Against nine etch rates of metals' oxides they are 44 (54%) too low, and order only 8 of 14 clear pairs rightly. In our own tests, three new searches in place of the one, with an earlier and less thorough way of following them up, moved 102 barriers by 4 kJ/mol (6%) on average, 13 of them by over 10, and by at most 26. Converging and vibrating the structures again in a triple-zeta basis on every atom moved 21 smaller cases' barriers by 1.2 kJ/mol (1.4%) on average, and by at most 4. The forces leave out the grid's response. Adding it, on a finer grid, moved 34 structures' free energies by 0.3 kJ/mol on average (0.4% of a typical barrier), and by at most 3.", "separate_reactants": {"about": "The zero of every level is the cluster alone at 1 mol/L, and the etchant together with its waters at 1 mol/L, each in the continuum. The cluster's form has NH₂(Al)(Al) and OH(Al) in place of the named form's NH(Al)(Al) and OH₂(Al), since none was found that is clearly lower by ωB97M-V. Its metal has taken up no more water there, so the other levels include any that it then binds. The etchant's waters are arranged as in a further search, for forms with fewer hydrogen bonds, whose softer vibrations lower the free energy. ", "cluster": {"centre": "Al6", "centre's_charge": 1.55, "centre's_neighbours": [{"atoms": "Al6–N5", "group": "NH₂(Al), which leaves", "length_ang": 1.929, "bond_order": 0.43, "charge": -1.07, "hydrogen_bonds_accepted": 0}, {"atoms": "Al6–O7", "group": "OH", "length_ang": 1.746, "bond_order": 0.65, "charge": -0.99, "hydrogen_bonds_accepted": 0, "angle_from_the_leaving_atom": 110}, {"atoms": "Al6–O8", "group": "OH", "length_ang": 1.745, "bond_order": 0.66, "charge": -0.99, "hydrogen_bonds_accepted": 0, "angle_from_the_leaving_atom": 112}, {"atoms": "Al6–O9", "group": "OH", "length_ang": 1.787, "bond_order": 0.53, "charge": -0.9, "hydrogen_bonds_accepted": 1, "angle_from_the_leaving_atom": 99}], "highest_filled_eV": -10.821, "lowest_empty_eV": 0.446}, "etchant_with_its_waters": {"molecules": "HO₂⁻ + 3 H₂O", "highest_filled_eV": -8.871, "imaginary_modes_counted_as_real_per_cm": ["54i"]}}, "mechanism": "binding first: the metal takes a new group, beside its waters or in place of one, and the bond breaks afterwards", "lowest_path_found": [{"point": "the reactants' complex", "molecules": "Al₂H₈NO₆⁻ + H₂O₂ + 3 H₂O", "free_energy_at_25_C_kJ_per_mol": {"ωB97M-V": -44.4, "PBE0-D3(BJ)": -44.8, "r²SCAN-D4": -46.6, "LC-ωPBE-D3(BJ)": -37.7, "ωB97M-V in C-PCM": -59.3}, "energy_without_thermal_terms_by_ωB97M-V_kJ_per_mol": -140.7, "centre": "Al6", "centre's_charge": 1.53, "centre's_neighbours": [{"atoms": "Al6–N5", "group": "NH₂(Al), which leaves", "length_ang": 1.911, "bond_order": 0.46, "charge": -1.06, "hydrogen_bonds_accepted": 0}, {"atoms": "Al6–O7", "group": "OH", "length_ang": 1.767, "bond_order": 0.57, "charge": -0.92, "hydrogen_bonds_accepted": 2, "angle_from_the_leaving_atom": 106}, {"atoms": "Al6–O8", "group": "OH", "length_ang": 1.761, "bond_order": 0.61, "charge": -0.95, "hydrogen_bonds_accepted": 1, "angle_from_the_leaving_atom": 110}, {"atoms": "Al6–O9", "group": "OH", "length_ang": 1.765, "bond_order": 0.6, "charge": -0.93, "hydrogen_bonds_accepted": 1, "angle_from_the_leaving_atom": 103}]}, {"point": "saddle 1", "what": "Between the two ends of its descents, Al6–O10 forms, H18 moves from O13 to O4 and H27 moves from O10 to O13.", "unstable_mode_per_cm": "756i", "that_mode_mostly_changes": ["O4–H18", "O13–H18"], "free_energy_at_25_C_kJ_per_mol": {"ωB97M-V": 11.2, "PBE0-D3(BJ)": 7.2, "r²SCAN-D4": -6.1, "LC-ωPBE-D3(BJ)": 15.2, "ωB97M-V in C-PCM": -4.7}, "energy_without_thermal_terms_by_ωB97M-V_kJ_per_mol": -80.3, "centre": "Al6", "centre's_charge": 1.44, "centre's_neighbours": [{"atoms": "Al6–N5", "group": "NH₂(Al), which leaves", "length_ang": 1.97, "bond_order": 0.4, "charge": -1.05, "hydrogen_bonds_accepted": 0}, {"atoms": "Al6–O7", "group": "OH", "length_ang": 1.848, "bond_order": 0.51, "charge": -0.95, "hydrogen_bonds_accepted": 1, "angle_from_the_leaving_atom": 97}, {"atoms": "Al6–O8", "group": "OH", "length_ang": 1.815, "bond_order": 0.56, "charge": -0.96, "hydrogen_bonds_accepted": 1, "angle_from_the_leaving_atom": 112}, {"atoms": "Al6–O9", "group": "OH", "length_ang": 1.82, "bond_order": 0.52, "charge": -0.95, "hydrogen_bonds_accepted": 1, "angle_from_the_leaving_atom": 111}, {"atoms": "Al6–O10", "group": "O(O)", "length_ang": 1.966, "bond_order": 0.38, "charge": -0.54, "hydrogen_bonds_accepted": 1, "angle_from_the_leaving_atom": 91}], "other_changing_bonds": [{"atoms": "O4–H18", "length_ang": 1.234, "bond_order": 0.4}, {"atoms": "O10–H27", "length_ang": 1.481, "bond_order": 0.21}, {"atoms": "O13–H18", "length_ang": 1.194, "bond_order": 0.44}, {"atoms": "O13–H27", "length_ang": 1.046, "bond_order": 0.63}]}, {"point": "intermediate 1", "what": "an intermediate with the bond whole, and a new group other than water on the metal", "molecules": "Al₂H₈NO₇⁻ + 4 H₂O", "free_energy_at_25_C_kJ_per_mol": {"ωB97M-V": -34.6, "PBE0-D3(BJ)": -32.3, "r²SCAN-D4": -37.3, "LC-ωPBE-D3(BJ)": -24.7, "ωB97M-V in C-PCM": -47.3}, "energy_without_thermal_terms_by_ωB97M-V_kJ_per_mol": -132.7, "centre": "Al6", "centre's_charge": 1.51, "centre's_neighbours": [{"atoms": "Al6–N5", "group": "NH₂(Al), which leaves", "length_ang": 1.9, "bond_order": 0.47, "charge": -1.05, "hydrogen_bonds_accepted": 0}, {"atoms": "Al6–O7", "group": "OH", "length_ang": 1.757, "bond_order": 0.62, "charge": -0.95, "hydrogen_bonds_accepted": 1, "angle_from_the_leaving_atom": 104}, {"atoms": "Al6–O8", "group": "OH", "length_ang": 1.756, "bond_order": 0.6, "charge": -0.94, "hydrogen_bonds_accepted": 1, "angle_from_the_leaving_atom": 107}, {"atoms": "Al6–O10", "group": "O(O)", "length_ang": 1.796, "bond_order": 0.52, "charge": -0.58, "hydrogen_bonds_accepted": 1, "angle_from_the_leaving_atom": 108}]}, {"point": "saddle 2", "what": "Between the two ends of its descents, Al6–N5 breaks.", "unstable_mode_per_cm": "102i", "that_mode_mostly_changes": ["N5–Al6"], "free_energy_at_25_C_kJ_per_mol": {"ωB97M-V": 20.9, "PBE0-D3(BJ)": 25.9, "r²SCAN-D4": 15.7, "LC-ωPBE-D3(BJ)": 34.4, "ωB97M-V in C-PCM": 0.6}, "energy_without_thermal_terms_by_ωB97M-V_kJ_per_mol": -72.2, "centre": "Al6", "centre's_charge": 1.49, "centre's_neighbours": [{"atoms": "Al6–N5", "group": "NH₂(Al), which leaves", "length_ang": 3.057, "bond_order": 0.11, "charge": -1.08, "hydrogen_bonds_accepted": 0}, {"atoms": "Al6–O7", "group": "OH", "length_ang": 1.772, "bond_order": 0.58, "charge": -0.95, "hydrogen_bonds_accepted": 1, "angle_from_the_leaving_atom": 168}, {"atoms": "Al6–O8", "group": "OH", "length_ang": 1.743, "bond_order": 0.66, "charge": -0.98, "hydrogen_bonds_accepted": 0, "angle_from_the_leaving_atom": 75}, {"atoms": "Al6–O9", "group": "OH₂", "length_ang": 1.838, "bond_order": 0.43, "charge": -0.76, "hydrogen_bonds_accepted": 0, "angle_from_the_leaving_atom": 71}, {"atoms": "Al6–O10", "group": "O(O)", "length_ang": 1.798, "bond_order": 0.52, "charge": -0.59, "hydrogen_bonds_accepted": 1, "angle_from_the_leaving_atom": 86}]}, {"point": "the products' complex", "molecules": "AlH₄O₅⁻ + AlH₆NO₃ + 3 H₂O", "free_energy_at_25_C_kJ_per_mol": {"ωB97M-V": -66.5, "PBE0-D3(BJ)": -64.4, "r²SCAN-D4": -70.1, "LC-ωPBE-D3(BJ)": -55.8, "ωB97M-V in C-PCM": -85.6}, "energy_without_thermal_terms_by_ωB97M-V_kJ_per_mol": -156.9, "centre": "Al6", "centre's_charge": 1.5, "centre's_neighbours": [{"atoms": "Al6–N5", "group": "NH₃(Al), which leaves", "length_ang": 3.993, "bond_order": 0, "charge": -0.84, "hydrogen_bonds_accepted": 0}, {"atoms": "Al6–O7", "group": "OH", "length_ang": 1.766, "bond_order": 0.58, "charge": -0.96, "hydrogen_bonds_accepted": 1}, {"atoms": "Al6–O8", "group": "OH", "length_ang": 1.762, "bond_order": 0.59, "charge": -0.95, "hydrogen_bonds_accepted": 1}, {"atoms": "Al6–O9", "group": "OH", "length_ang": 1.757, "bond_order": 0.64, "charge": -0.99, "hydrogen_bonds_accepted": 0}, {"atoms": "Al6–O10", "group": "O(O)", "length_ang": 1.803, "bond_order": 0.5, "charge": -0.6, "hydrogen_bonds_accepted": 1}]}], "barrier": {"at_25_C_kJ_per_mol": {"ωB97M-V": 65.3, "PBE0-D3(BJ)": 70.7, "r²SCAN-D4": 62.3, "LC-ωPBE-D3(BJ)": 72.1, "ωB97M-V in C-PCM": 59.9}, "range_over_the_methods_kJ_per_mol": 12.2, "that_range_as_percent_of_ωB97M-V's_barrier": 19, "by_ωB97M-V_it_runs": "from the reactants' complex to saddle 2", "its_parts_by_ωB97M-V_kJ_per_mol": {"energy_in_a_vacuum": 59.3, "the_continuum": 9.2, "zero_point_energy": -6.4, "thermal_enthalpy": -1.8, "minus_T_times_entropy": 5.0}, "the_same_rise_by_the_structures'_B3LYP-D4_kJ_per_mol": 69.2}, "rates": [{"celsius": 25, "barrier_by_ωB97M-V_kJ_per_mol": 65.3, "log10_of_the_rate_per_second_with_1_mol_per_L_of_etchant": {"ωB97M-V": 1.4, "PBE0-D3(BJ)": 0.4, "r²SCAN-D4": 1.9, "LC-ωPBE-D3(BJ)": 0.2, "ωB97M-V in C-PCM": 2.3}}, {"celsius": 80, "barrier_by_ωB97M-V_kJ_per_mol": 65.9, "log10_of_the_rate_per_second_with_1_mol_per_L_of_etchant": {"ωB97M-V": 3.1, "PBE0-D3(BJ)": 2.3, "r²SCAN-D4": 3.6, "LC-ωPBE-D3(BJ)": 2.1, "ωB97M-V in C-PCM": 3.9}}], "net_reaction": {"about": "That bond's reaction with the neutral reagent, between separate molecules in the continuum with no explicit water, each at 1 mol/L but for water, which is pure. The form of [OH][Al]([OH])(<-[OH2])[NH][Al]([OH])([OH])<-[OH2] that is used has NH₂(Al)(Al) and OH(Al) in place of the named form's NH(Al)(Al) and OH₂(Al), since none was found that is clearly lower by ωB97M-V. The form of [NH2][Al]([OH])([OH])<-[OH2] that is used has NH₃(Al) and OH(Al) in place of the named form's NH₂(Al) and OH₂(Al), since none was found that is clearly lower by ωB97M-V. Against eight measured equilibria, ωB97M-V's net reactions are 28 kJ/mol (109%) too favourable for the four in which HF replaces a borate's OH, and 6 (47%) off on average for the rest.", "smiles": "OO + [OH][Al]([OH])(<-[OH2])[NH][Al]([OH])([OH])<-[OH2] >> O[O][Al]([OH])([OH])<-[OH2] + [NH2][Al]([OH])([OH])<-[OH2]", "free_energy_at_25_C_kJ_per_mol": {"ωB97M-V": -21.0, "PBE0-D3(BJ)": -11.0, "r²SCAN-D4": -17.9, "LC-ωPBE-D3(BJ)": -13.4, "CCSD(T)": -24.6, "ωB97M-V in C-PCM": -14.1}, "energy_without_thermal_terms_by_ωB97M-V_kJ_per_mol": -9.9}, "other_saddles_or_held_points": {"about": "These are the structures' own B3LYP-D4 energies, with no thermal terms, above the reactants' complex. None is on the paths above.", "list": [{"between": ["the products' complex", "an intermediate with the bond whole, and a new group other than water on the metal"], "is_a_saddle": true, "energy_kJ_per_mol": 88.3, "changing_bonds_ang": ["O–H 1.06", "N–Al 2.87", "O–H 1.41"]}]}, "starts_in_the_search": 10685, "series": ["M(OH)₂(H₂O)–NHM(OH)₂(H₂O), in which what changes is the element M", "Al(OH)₂(H₂O)–NHAl(OH)₂(H₂O) with each etchant"], "structures_ang": {"the separate cluster": ["O 1.614 1.136 1.628", "Al 1.517 0.508 0.015", "O 2.827 0.975 -1.020", "O 1.413 -1.341 0.063", "N -0.236 0.937 -0.591", "Al -1.730 -0.054 0.120", "O -2.126 0.526 1.719", "O -3.175 0.139 -0.840", "O -1.031 -1.698 0.063", "H 2.448 1.080 2.113", "H 1.915 -1.864 -0.584", "H -0.255 0.839 -1.614", "H 0.401 -1.661 0.070", "H -0.409 1.936 -0.425", "H -1.412 0.585 2.367", "H -3.188 -0.247 -1.725", "H -1.440 -2.419 0.561", "H 2.867 0.623 -1.920"], "the reactants' complex": ["O -2.728 -1.970 -0.357", "Al -1.153 -1.244 -0.584", "O 0.106 -2.484 -0.491", "O -1.114 -0.286 -2.069", "N -0.664 -0.060 0.846", "Al 0.243 1.571 0.435", "O 1.009 1.319 -1.137", "O 1.513 1.883 1.615", "O -1.072 2.747 0.419", "O -3.268 1.674 -0.625", "O -2.951 1.619 -2.034", "O 2.419 -1.034 -1.073", "O 3.010 -0.469 1.595", "O 1.251 -2.647 2.046", "H 0.839 -2.679 1.152", "H 0.010 -3.286 -1.023", "H -2.470 2.141 -0.235", "H -0.329 0.298 -2.080", "H -0.105 -0.593 1.523", "H 1.466 2.059 -1.559", "H 1.244 2.149 2.505", "H -0.888 3.654 0.138", "H -1.519 0.188 1.356", "H -2.289 0.861 -2.082", "H 1.968 -0.161 -1.178", "H 1.667 -1.651 -0.911", "H 2.517 0.381 1.690", "H 2.918 -0.680 0.635", "H 1.872 -1.888 1.987", "H -3.503 -1.411 -0.506"], "saddle 1": ["O -1.688 -1.677 1.834", "Al -0.719 -1.430 0.394", "O -0.896 -2.656 -0.856", "O 1.014 -1.503 0.877", "N -0.962 0.322 -0.306", "Al 0.264 1.724 0.335", "O -0.798 2.318 1.725", "O 0.133 3.237 -0.659", "O 1.479 1.038 1.503", "O 1.606 1.204 -1.005", "O 1.150 1.557 -2.347", "O 0.824 -2.430 -2.895", "O 2.380 -1.190 -1.090", "O -1.311 0.454 3.591", "H -2.644 -1.776 1.730", "H -1.786 -2.949 -1.094", "H 1.271 -0.624 1.291", "H 1.746 -1.459 -0.115", "H -0.869 0.279 -1.326", "H -1.589 2.808 1.464", "H -0.595 3.833 -0.440", "H -1.926 0.624 -0.137", "H 1.253 1.224 2.424", "H 0.666 2.391 -2.128", "H 0.466 -1.798 -3.537", "H 0.111 -2.536 -2.204", "H 2.112 -0.181 -1.137", "H 1.894 -1.633 -1.841", "H -1.453 -0.342 3.030", "H -1.137 1.173 2.922"], "intermediate 1": ["O 1.175 1.918 -0.575", "Al 1.271 0.272 -1.200", "O 0.684 0.167 -2.859", "O 2.880 -0.346 -0.835", "N 0.134 -0.973 -0.296", "Al -1.189 -0.383 0.933", "O -2.301 -1.737 1.065", "O -1.896 1.085 0.280", "O -2.067 0.522 -2.451", "O -0.363 0.041 2.470", "O 0.410 -1.142 2.854", "O -2.979 -2.050 -1.660", "O 2.858 -0.330 1.946", "O 1.455 2.101 2.127", "H 0.379 2.419 -0.802", "H 1.021 0.807 -3.501", "H 1.380 2.120 1.138", "H 3.644 0.175 -1.120", "H 0.731 -1.647 0.197", "H -3.077 -1.638 1.633", "H -2.754 1.372 0.622", "H -1.119 0.405 -2.698", "H -2.033 0.815 -1.509", "H -0.346 -1.528 -1.013", "H -2.811 -2.006 -0.692", "H -2.669 -1.178 -1.992", "H 1.323 -0.912 2.523", "H 2.930 -0.412 0.963", "H 2.579 0.605 2.075", "H 0.749 1.460 2.375"], "saddle 2": ["O -3.720 -0.196 -1.970", "Al -2.447 -0.204 -0.746", "O -2.633 -1.505 0.451", "O -0.940 -0.444 -1.698", "N -2.162 1.271 0.306", "Al 0.717 0.937 1.281", "O 2.474 0.863 1.502", "O 0.082 2.289 2.178", "O 0.724 1.113 -0.549", "O 0.207 -0.711 1.785", "O -1.066 -0.834 2.470", "O 0.693 -2.307 -0.371", "O 2.949 0.815 -1.929", "O 3.284 -1.196 -0.137", "H -4.626 -0.048 -1.670", "H -2.579 -2.424 0.158", "H 0.066 0.529 -1.079", "H -0.996 -0.412 -2.662", "H -2.755 1.376 1.130", "H 2.787 0.801 2.415", "H -0.861 2.431 2.012", "H 1.599 1.080 -1.043", "H -2.113 2.184 -0.146", "H -1.676 -1.130 1.728", "H 0.477 -1.869 0.489", "H 0.166 -1.767 -1.002", "H 3.627 1.492 -1.786", "H 3.231 0.038 -1.377", "H 2.427 -1.658 -0.289", "H 3.062 -0.516 0.549"], "the products' complex": ["O 0.449 -1.512 2.334", "Al 0.981 -0.199 1.317", "O 2.549 0.450 1.783", "O -0.121 1.159 1.176", "N 1.141 -0.942 -0.475", "Al -2.755 -1.295 0.325", "O -2.006 -2.475 1.405", "O -2.722 0.294 1.086", "O -4.408 -1.667 -0.139", "O -1.639 -1.245 -1.090", "O -2.098 -0.216 -2.020", "O 3.436 2.309 0.050", "O -0.461 1.852 -1.428", "O 2.185 1.337 -2.159", "H -0.405 -1.918 2.062", "H 3.260 -0.176 1.976", "H 1.669 -1.818 -0.506", "H -1.074 0.908 1.249", "H 0.180 -1.139 -0.821", "H -2.011 -3.404 1.139", "H -3.325 0.458 1.822", "H 1.577 -0.297 -1.149", "H -4.582 -2.540 -0.515", "H -1.479 0.544 -1.821", "H 3.074 3.159 0.342", "H 3.123 1.648 0.727", "H 0.428 1.722 -1.825", "H -0.311 1.670 -0.461", "H 2.656 1.575 -2.970", "H 2.689 1.757 -1.414"]}, "run_times": ["search by a learned potential (OrbMol-v2) plus a model of solvation (30 atoms): 774 s on 32 vCPUs (AMD EPYC).", "convergence of saddles, with the descents to their ends, by B3LYP-D4 in C-PCM water, in PySCF, 9 runs (30 atoms): 153 to 1,108 s each on 16 vCPUs (AMD EPYC, Intel Xeon).", "relaxation of the lowest candidates by B3LYP-D4 in C-PCM water, in PySCF, 3 runs (30 atoms): 484 to 663 s each on 16 vCPUs (AMD EPYC, Intel Xeon).", "search by a learned potential (OrbMol-v2) plus a model of solvation, 11 runs (11 to 30 atoms): 48 to 1,361 s each on 16 vCPUs (AMD EPYC).", "vibrations by B3LYP-D4 in C-PCM water, in PySCF, 5 runs (30 atoms): 811 to 1,102 s each on 32 vCPUs (AMD EPYC, Intel Xeon).", "def2-TZVPD single points in PySCF, in four functionals in SMD water, and in ωB97M-V also in C-PCM and a vacuum, 5 runs (30 atoms): 942 to 1,242 s each on 8 vCPUs (AMD EPYC, Intel Xeon).", "relaxation of the lowest candidates by B3LYP-D4 in C-PCM water, in PySCF (18 atoms): 235 s on 8 vCPUs (Intel Xeon).", "vibrations by B3LYP-D4 in C-PCM water, in PySCF (18 atoms): 231 s on 16 vCPUs (AMD EPYC).", "relaxation of the lowest candidates by B3LYP-D4 in C-PCM water, in PySCF, 5 runs (4 to 12 atoms): 19 to 139 s each on 4 vCPUs (AMD EPYC).", "vibrations by B3LYP-D4 in C-PCM water, in PySCF, 5 runs (4 to 12 atoms): 13 to 170 s each on 4 vCPUs (AMD EPYC, Intel Xeon).", "search by a learned potential (OrbMol-v2) plus a model of solvation, with no result as it stopped with an error: 42 s on 16 vCPUs (Intel Xeon).", "def2-TZVPD single points in PySCF, in four functionals in SMD water, and in ωB97M-V also in C-PCM and a vacuum, 6 runs (4 to 18 atoms): 22 to 391 s each on 4 vCPUs (AMD EPYC, Intel Xeon).", "search by a learned potential (OrbMol-v2) plus a model of solvation (4 atoms): 60 s on 4 vCPUs (AMD EPYC)."]}